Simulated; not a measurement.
{"formula": "Na4TeO5", "space_group": "P-1", "property": "electric field gradients and quadrupole couplings", "method": {"name": "r²SCAN", "program": "dft", "known_error": "In our tests on 74 crystals, 83 quadrupole couplings of various elements lay typically 10% from the measured ones, and within 25% four times in five, though small ones can be far off."}, "notes": ["The gradients are for atoms at rest. Vzz is the tensor's principal value of largest size. A coupling is the size of eQVzz/h, for the isotope's tabulated quadrupole moment Q (Stone, IAEA, INDC(NDS)-0833, 2021). A site's number counts its element's sites in the structure's order.", "Spin–orbit coupling is left out, which can move the gradients at and beside Te. In our tests it moved some heavy elements' by next to nothing, and Bi's in Bi₂Se₃ by over half.", "The remaining notes are on the crystal's structure and ground state.", "The gap in r²SCAN is typically 20 to 30% too narrow, by our tests."], "caution": "Some of these results are doubtful; see the notes after them.", "values": {"sites": {"Na1": {"Vzz_1e21_V_per_m2": -1.56, "asymmetry": 0.72, "Vzz_axis": "at 41° to its shortest bond (to O)", "isotope": "23Na", "quadrupole_coupling_size_MHz": 3.93, "highest_NQR_line_MHz": 2.13}, "Na2": {"Vzz_1e21_V_per_m2": 2.64, "asymmetry": 0.97, "Vzz_axis": "at 88° to its shortest bond (to O)", "isotope": "23Na", "quadrupole_coupling_size_MHz": 6.63, "highest_NQR_line_MHz": 3.8}, "Na3": {"Vzz_1e21_V_per_m2": -1.51, "asymmetry": 0.32, "Vzz_axis": "at 18° to its shortest bond (to O)", "isotope": "23Na", "quadrupole_coupling_size_MHz": 3.78, "highest_NQR_line_MHz": 1.92}, "Na4": {"Vzz_1e21_V_per_m2": 1.21, "asymmetry": 0.77, "Vzz_axis": "along b", "isotope": "23Na", "quadrupole_coupling_size_MHz": 3.04, "highest_NQR_line_MHz": 1.67}, "Na5": {"Vzz_1e21_V_per_m2": 1.79, "asymmetry": 0.95, "Vzz_axis": "at 89° to its shortest bond (to O)", "isotope": "23Na", "quadrupole_coupling_size_MHz": 4.49, "highest_NQR_line_MHz": 2.56}, "Te": {"Vzz_1e21_V_per_m2": -9.77, "asymmetry": 0.81}, "O1": {"Vzz_1e21_V_per_m2": 13.6, "asymmetry": 0.04, "isotope": "17O", "quadrupole_coupling_size_MHz": 8.41, "highest_NQR_line_MHz": 2.52}, "O2": {"Vzz_1e21_V_per_m2": 12.6, "asymmetry": 0.2, "isotope": "17O", "quadrupole_coupling_size_MHz": 7.81, "highest_NQR_line_MHz": 2.32}, "O3": {"Vzz_1e21_V_per_m2": 13.5, "asymmetry": 0.05, "isotope": "17O", "quadrupole_coupling_size_MHz": 8.35, "highest_NQR_line_MHz": 2.51}, "O4": {"Vzz_1e21_V_per_m2": 12.5, "asymmetry": 0.23, "isotope": "17O", "quadrupole_coupling_size_MHz": 7.75, "highest_NQR_line_MHz": 2.3}, "O5": {"Vzz_1e21_V_per_m2": -10.6, "asymmetry": 0.8, "isotope": "17O", "quadrupole_coupling_size_MHz": 6.59, "highest_NQR_line_MHz": 1.8}}}, "structure": {"cell": {"a": 5.673, "b": 5.7, "c": 8.502, "alpha": 101.64, "beta": 108.89, "gamma": 102.53}, "sites": [["Na", "1a", 0, 0, 0], ["Na", "1g", 0, 0.5, 0.5], ["Na", "2i", 0.1878, 0.4825, 0.9009], ["Na", "2i", 0.1969, 0.0031, 0.4009], ["Na", "2i", 0.3833, 0.5038, 0.3035], ["Te", "2i", 0.4011, 0.9944, 0.7967], ["O", "2i", 0.0659, 0.7771, 0.7603], ["O", "2i", 0.2428, 0.2099, 0.6861], ["O", "2i", 0.2579, 0.7862, 0.1541], ["O", "2i", 0.4096, 0.7752, 0.5979], ["O", "2i", 0.4239, 0.1933, 0.0378]], "relaxed_in": "r²SCAN", "starting_structure": "a measured one from the Crystallography Open Database"}, "ground_state": {"method": "r²SCAN", "program": "dft", "energy_above_hull_meV_per_atom": 0, "magnetic_order": "none"}, "notes_on_the_results": {"notes": ["Where the asymmetry is near 1, Vzz's sign and axis say little."]}, "run_times": {"this_property": ["r²SCAN single point with electric field gradients (20 atoms, 196 k-points): 12 s on 16 vCPUs (AMD EPYC)."]}}